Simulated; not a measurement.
{"formula": "Sr4YMg5", "space_group": "P4/mmm", "property": "Bader charges", "method": {"name": "r²SCAN, with Bader's analysis of the density", "program": "our DFT code", "known_error": "In our tests on over 100 crystals, our DFT code's and VASP's mean charges of an element differed by 0.01 e in the median, and by about 0.3 e at most, in perchlorates, where our DFT code's match a calculation with all the electrons."}, "notes": ["Sites are numbered by element in the order of the structure's list, and are given only where an element's atoms differ by 0.05 e or more.", "A Bader charge is not an oxidation state: in a salt it's usually smaller, and in an alloy it also counts how the atoms share the space.", "Our own script averages the atoms' charges, and gives any maximum of the density on a bond between two like atoms of a non-metal or metalloid to those atoms.", "Electrons between the atoms, as in an electride, count as an atom's unless the density has a maximum there."], "caution": "The crystal's structure or ground state is in some doubt; see the notes after the results.", "structure": {"cell": {"a": 4.067, "c": 21.039}, "sites": [["Sr", "2g", 0, 0, 0.1874], ["Sr", "2g", 0, 0, 0.3961], ["Y", "1a", 0, 0, 0], ["Mg", "1d", 0.5, 0.5, 0.5], ["Mg", "2h", 0.5, 0.5, 0.0808], ["Mg", "2h", 0.5, 0.5, 0.2924]], "relaxed_in": "r²SCAN", "starting_structure": "a calculated one from the Alexandria database"}, "values": {"mean_charges_e": {"Sr": 1.13, "Y": 0.9, "Mg": -1.08}, "charges_of_unlike_sites_e": {"Mg1": -1.11, "Mg2": -1.0, "Mg3": -1.15}, "mean_basin_volumes_Å3": {"Sr": 25.4, "Y": 26.8, "Mg": 43.9}}, "ground_state": {"method": "r²SCAN", "program": "our DFT code", "energy_above_hull_meV_per_atom": 41, "magnetic_order": "ferromagnetic", "kind_of_order_is_decided_in_this_method": false}, "notes_on_the_results": {"notes": ["The remaining notes are on the crystal's structure and ground state.", "The magnetic order is undecided, since a rougher run with opposed spins, which are slight within the atomic spheres, ended near or below parallel spins and wasn't followed up. DFT often gives a metal weak moments that the real one lacks, so this one's may not be real."]}, "run_times": {"this_property": ["Our DFT code, r²SCAN single point with Bader charges (10 atoms, 288 k-points, spin-polarised): 35 s on 16 vCPUs (AMD EPYC)."]}}